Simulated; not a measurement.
{"formula": "GeSb4Te7", "space_group": "P-3m1", "property": "barrier to an ion's migration", "of": {"ion": "Ge", "charge": 2, "mechanism": "interstitial", "path": "the easiest"}, "method": {"name": "r²SCAN+rVV10 in a supercell, on paths from nudged elastic bands in the learned potential PET-MAD", "program": "The DFT code, with UPET 0.3.1 and ASE 3.30 for the paths", "known_error": "For insulators' own interstitials we have compared only four barriers with measurements, and plain r²SCAN was 0.2 to 0.4 eV too low for F in three fluorites, and 0.06 for Ag in AgBr."}, "notes": ["The barrier is the least energy, above the lowest form of one isolated interstitial, at which the hops that were found join into an endless path. The energy to make the interstitial, its binding to other defects, and zero-point motion are left out.", "The potential's own values, the hops' lengths and the size corrections come from structures that the learned potential PET-MAD relaxed and DFT didn't. The potential was trained on r²SCAN, and has no notion of charge.", "Each energy has its own size correction, for the strain between the defect and its periodic copies, which the potential finds in a cell of 324 atoms.", "The limiting hop is that of DFT's path, and needn't be the one that sets the potential's own barrier.", "Fixed settings of the search for hops, unless a run says otherwise: BFGS relaxes the defect's forms to 0.015 eV/Å or for 150 steps, whichever comes first. A band starts with 5 to 9 images between its ends, and has springs of 1 eV/Å² and the improved tangent. FIRE moves it to 0.3 eV/Å or for 25 steps, and then, with its top image climbing and looser limits for the others, to 0.04 eV/Å or for 80 steps. A band that passes a resting place is split there. A top image that hasn't settled is then moved on its own, by BFGS. A hop is given up if its ends relax to other places, if over 0.12 eV/Å is left on its top image, or if an atom jumps over 2.2 Å between images. In a larger cell BFGS relaxes each form and saddle to 0.01 eV/Å or for 110 steps, with a saddle kept from moving along its band. Any band still running 120 minutes into the search is stopped, and so is any relaxation at 180 minutes.", "Fixed settings of DFT's correction of a hop: it takes up to 10 quasi-Newton steps, which start from the potential's force constants and move no atom over 0.2 Å. They end once the next is predicted to change the energy by under 0.02 eV, or 0.06 after the last that is allowed, and that change is added. A saddle whose first forces reach 0.15 eV/Å (rms) is also tested by a step off it, if any step is left.", "The values leave out spin–orbit coupling.", "The remaining notes are on the crystal's structure and ground state.", "Without spin–orbit coupling, a narrow gap in r²SCAN+rVV10 of a compound of Sb, Te, Hg or Tl can be too wide as well as too narrow.", "With spin–orbit coupling a gap in r²SCAN+rVV10 is usually too narrow, so it needn't be nearer the real one than the gap without."], "caution": "Some of these results are doubtful; see the notes after them.", "values": {"barrier_eV": 0.91, "path_crosses_the_crystal": "in the ab plane", "hops_calculated_in_DFT": [{"between": "form A and form C", "length_Å": 2.51, "saddle_above_the_lowest_form_eV": 0.91}, {"between": "form A and form B", "length_Å": 2.49, "saddle_above_the_lowest_form_eV": 0.93}], "neighbours_of_the_moving_ion": {"at_the_limiting_saddle": "3 Te at 2.61 to 2.74 Å, 1 more Te at 3.34 Å and 2 Sb at 3.55 to 4.01 Å", "nearest_other_atom_there": "Te at 3.83 Å", "nearest_Te_there_had_they_not_moved": "2.07 to 2.44 Å"}, "size_correction_in_the_barrier_eV": -0.04, "by_the_learned_potential_alone": {"barrier_eV": 0.84, "energies_along_the_limiting_hop_without_size_correction_eV": [0.0, 0.04, 0.17, 0.53, 0.91, 0.45, 0.39], "limiting_hop_bows_by_Å": 0.0}}, "structure": {"cell": {"a": 4.27, "c": 24.055}, "sites": [["Ge", "1a", 0, 0, 0], ["Sb", "2d", "1/3", "2/3", 0.1528], ["Sb", "2d", "1/3", "2/3", 0.4176], ["Te", "1b", 0, 0, 0.5], ["Te", "2c", 0, 0, 0.2234], ["Te", "2d", "1/3", "2/3", 0.6533], ["Te", "2d", "1/3", "2/3", 0.9304]], "relaxed_in": "r²SCAN+rVV10", "starting_structure": "a calculated one from the Materials Project"}, "ground_state": {"method": "r²SCAN+rVV10", "program": "dft", "energy_above_hull_meV_per_atom": 2, "magnetic_order": "none"}, "notes_on_the_results": {"notes": ["The supercell has 108 atoms and repeats every 12.8 Å, with the crystal's lattice held. The interstitial is made by adding Ge²⁺, against a uniform background charge, so no polaron goes with it.", "As the potential relaxes it, without DFT, the interstitial can rest in several forms. Form A is at (0.33, 0.67, 0.28), with 6 Te at 2.87 to 3.01 Å and 2 Sb at 3.42 to 3.46 Å. Form B, which is 0.19 eV higher, is at (0.67, 0.33, 0.26), with 4 Te at 2.60 to 2.69 Å and 3 Sb at 3.68 Å. Form C, which is 0.28 eV higher, is at (0.00, 0.00, 0.31), with 4 Te at 2.60 to 2.70 Å and 3 Sb at 3.68 Å. Form D, which is 0.65 eV higher, is at (0.36, 0.18, 0.23), with 1 Te at 2.53 Å and 2 Sb at 2.76 Å (1 atom of Te has moved 1.4 Å).", "On the potential's interstitial and saddle, r²SCAN+rVV10 found forces of 0.05 eV/Å (rms). Relaxing them in r²SCAN+rVV10 moved atoms by up to 0.09 Å. That took 1 step for the interstitial and 1 step for the saddle.", "No barrier is given for all three directions, since the search in the learned potential found no path in all three directions among the hops of up to 6.3 Å that it screened. It dropped 3 of those, for lying over about 5 eV halfway or for sliding to another resting place. Longer hops, and paths by way of any but the lowest few resting places, weren't tried.", "To the potential this lattice is squeezed, with a mean pressure of 1.0 GPa, which can shift its own values.", "In the supercell the potential has 0.86 eV for the saddle that limits its own easiest path, and on the same structures, with no atom moved, a second potential, PET-OMat, has 0.89 eV.", "The search follows a limited number of forms and hops, and can miss a lower path. Of 8 candidate hops, 4 were followed to a saddle, and 1 of those proved to be several hops in a row."]}, "run_times": {"this_property": ["The learned potential PET-MAD, relaxations and nudged elastic bands for an interstitial's hops (109 atoms, at least 4 paths, minima and saddles relaxed again with 325 atoms): 18 min on 16 vCPUs (AMD EPYC).", "The learned potential PET-MAD, finite-difference Hessian to precondition DFT's steps, 3 runs (109 atoms): 2.0 to 2.3 min each on 4 vCPUs (AMD EPYC), summing to 6.6 min.", "r²SCAN+rVV10 single point, 6 runs (109 atoms, 4 k-points, charged cell): 58 to 69 s each on 16 vCPUs, summing to 6.2 min.", "Together these used 7.0 vCPU-hours."]}}